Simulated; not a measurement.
{"formula": "Sm2CuO4", "space_group": "I4/mmm", "property": "relaxed structure and formation energy", "method": {"name": "r²SCAN", "program": "our DFT code", "known_error": "On compounds of trivalent lanthanides with 4f in the core in our tests, it missed measured volumes by 1.5% and five formation enthalpies by 0.1 eV per atom on average. Its competing phases and elements may have used any of our builds. Put on one zero, their energies agreed within 0.13 meV per atom in nine of ten, but about one magnetic run in fifty ended in another state."}, "notes": ["The hull is built from a list of measured and predicted phases of these elements, in the same method. Most of those were relaxed by a learned potential and then loosely by DFT, which in a few left the potential's cell as it was.", "A label such as O1 counts that element's sites, in the structure's order.", "The formation energy is relative to rhombohedral Sm, fcc Cu and O₂ molecules.", "Our list of phases has no other structure of this formula, so none was compared.", "Sm is calculated as trivalent, with its 4f electrons held in the core, so their moment and levels are left out. Its PAW file is pslibrary's, regenerated with an added f projector that was set by agreement with VASP.", "Holding 4f in the core leaves false steps in formation energy from one lanthanide to the next. In our tests against measurement, and relative to La₂O₃, the sesquioxides in plain r²SCAN are bound too weakly by 0.4 eV for each Pr, 0.25 for Nd and 0.1 for Sm, and too strongly by up to 0.1 for Tb to Er and 0.2 for Tm. Gd's and Lu's, with 4f in the valence, are 0.15 and 0.2 too weak on that scale. The steps are smaller in alloys. The energy above the hull mostly cancels these steps. A frozen 4f shell overstates the lanthanides' contraction. In our r²SCAN tests against measured cells, insulators' volumes were typically 2% too large with Pr or Nd and 1 to 2% too small with Dy to Tm, against 0.5% too large with Y, La or Lu. Sm's empty 4f level may really lie below the conduction band, and narrow the gap.", "Its gap is called direct or indirect in the zone of the magnetic cell, which is twice as large as the crystal's primitive cell and folds its bands.", "r²SCAN can choose the wrong magnetic order, or give one to a crystal that really has none."], "caution": "Some of these results are doubtful; see the notes after them.", "structure": {"cell": {"a": 3.906, "c": 12.004}, "sites": [["Sm", "4e", 0, 0, 0.3504], ["Cu", "2a", 0, 0, 0], ["O", "4c", 0, 0.5, 0], ["O", "4d", 0, 0.5, 0.25]], "relaxed_in": "r²SCAN", "before_relaxation": {"source": "a calculated one from the Materials Project", "space_group": "I4/mmm", "cell": {"a": 3.907, "c": 12.008}, "sites": [["Sm", "4e", 0, 0, 0.3503], ["Cu", "2a", 0, 0, 0], ["O", "4c", 0, 0.5, 0], ["O", "4d", 0, 0.5, 0.25]]}}, "values": {"formation_energy_eV_per_atom": -2.899, "energy_above_hull_meV_per_atom": 0, "band_gap_eV": 0.29, "gap_is_direct": false, "least_direct_gap_eV": 0.93, "density_g_per_cm3": 7.77, "volume_Å3_per_atom": 13.08, "magnetic_order_without_4f_moments": "antiferromagnetic", "kind_of_order_is_decided_in_this_method": true, "net_moment_without_4f_moments_μB_per_formula_unit": 0.0, "dimensions_of_bonding": 3, "is_polar": false, "nearest_neighbours_Å": {"Cu–O": 1.95, "Sm–O": 2.29}, "neighbours": {"Sm": "8 O (4 at 2.29 and 4 at 2.65 Å) [SmO₈ cube]", "Cu": "4 O at 1.95 Å [CuO₄ square]", "O1": "2 Cu at 1.95 Å (180° apart) and 4 Sm at 2.65 Å", "O2": "4 Sm at 2.29 Å"}, "shortest_distances_of_other_pairs_Å": {"Sm–Cu": 3.29, "Sm–Sm": 3.59, "Cu–Cu": 3.91}, "lowest_mixture_of_other_formulas": [{"formula": "Sm2O3", "space_group": "Ia-3", "share_of_atoms": 0.714, "formation_energy_eV_per_atom": -3.729, "structure_is_from": "the Materials Project"}, {"formula": "CuO", "space_group": "C2/c", "share_of_atoms": 0.286, "formation_energy_eV_per_atom": -0.771, "structure_is_from": "the Materials Project"}], "energy_above_that_mixture_meV_per_atom": -15}, "measured": ["The measured magnetic order of its Cu atoms is antiferromagnetic, with non-collinear Cu moments, by elastic neutron scattering (quoted by Armitage et al., arXiv:0906.2931, 2009).", "The measured magnetic order of its Sm atoms is antiferromagnetic, with the Cu moments in a non-collinear pattern (quoted by Armitage et al., arXiv:0906.2931, 2009). The calculation holds the 4f electrons of Sm in the core, and so leaves out their moments.", "The measured ordered moment of its Sm atoms is about 0.37 μB, by neutron diffraction (quoted by Riggs et al., arXiv:0909.3625, 2009). The calculation holds the 4f electrons of Sm in the core, and so leaves out their moments.", "The measured heat capacity is 22.56 J/(K·mol of atoms), extrapolated from a fit above 329 K, at 298 K, by calorimetry (Denisov et al., 2013).", "The measured mean linear thermal expansion is 12.6 × 10⁻⁶/K, from 298 to 1,173 K, by dilatometry, on a polycrystal (Kaluzhskikh et al., Journal of Solid State Chemistry, 2011).", "The measured linear thermal expansion is 15.9 × 10⁻⁶/K, along c, from 298 to 1,123 K, by x-ray diffraction, on a powder (Kaluzhskikh et al., Journal of Solid State Chemistry, 2011). Expansion usually quickens as a crystal warms, so a value that takes in higher temperatures tends to lie above the one at 300 K.", "The measured linear thermal expansion is 11.5 × 10⁻⁶/K, in the basal plane, from 298 to 1,123 K, by x-ray diffraction, on a powder (Kaluzhskikh et al., Journal of Solid State Chemistry, 2011). Expansion usually quickens as a crystal warms, so a value that takes in higher temperatures tends to lie above the one at 300 K.", "The measured static permittivity is 19.5, in the basal plane, at 300 K, by infrared reflectance, on a single crystal (Herr et al., Physical Review B, 1991).", "The measured electronic permittivity is 6.5, in the basal plane, at 300 K, by infrared reflectance, on a single crystal (Herr et al., Physical Review B, 1991).", "A real order can be non-collinear, or repeat over a longer distance than any of the few arrangements that are calculated.", "Measured: optical gap 1.2 eV."], "notes_on_the_results": {"notes": ["A learned potential took the relaxation's first steps, and DFT finished it. Its relaxation looked for no distortion of lower symmetry, except any that an order of spins or orbitals brings. A separate calculation of its harmonic phonons, in the same method, gave an imaginary mode. That may mean that the crystal would distort at 0 K, but in a metal or a magnet it can also be only an error of that calculation. These values are for the structure as given.", "Through its 8 O, Sm shares a face with 1 Sm, edges with 8 Sm and 4 Cu, and corners with 4 Sm. Through its 4 O, Cu shares edges with 8 Sm, and corners with 4 Cu (Cu–O–Cu 180°).", "The relaxed crystal is itself among the listed phases, one from the Materials Project, and the Materials Project or the COD lists a sample in its space group.", "Without a U, the gap in r²SCAN of a compound with moments on an open d shell can be several times too narrow."]}, "run_times": {"relaxation_and_ground_state": ["Our DFT code, r²SCAN single point, 8 runs: from 7 s (7 atoms, 288 k-points, light settings) to 19 s (14 atoms, 144 k-points, spin-polarised, light settings) on 4 vCPUs, summing to 85 s.", "Our DFT code, r²SCAN single point, 2 runs (14 atoms, spin-polarised): 9 s (144 k-points, light settings) and 9 s (200 k-points) on 16 vCPUs (AMD EPYC).", "Our DFT code, r²SCAN relaxation, 2 runs (7 atoms, 400 k-points): 10 s (4 steps) and 12 s (6 steps) on 4 vCPUs.", "Our DFT code, r²SCAN relaxation, 2 runs (spin-polarised): 9 s (7 atoms, 400 k-points, 6 steps) and 16 s (14 atoms, 200 k-points, 4 steps) on 16 vCPUs (AMD EPYC).", "Our DFT code, r²SCAN single point with band energies, 3 runs (14 atoms, 200 k-points, spin-polarised): from 12 s (bands at 59 k-points) to 20 s (bands at 128 k-points) on 16 vCPUs (AMD EPYC), summing to 44 s.", "Together these used 30 vCPU-minutes."]}}